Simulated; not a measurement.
{"formula": "CuSCN", "space_group": "R3m", "property": "band gap", "method": {"name": "HSE06, without phonons or spin–orbit coupling, but for the values that name the coupling", "program": "dft", "known_error": "In our tests on 80 compounds of Cu or Ag, HSE06 missed the measured gap by 0.35 eV on average, and was usually too narrow."}, "notes": ["Coordinates of k are in the reciprocal axes of the conventional cell."], "structure": {"cell": {"a": 3.788, "c": 16.378}, "sites": [["Cu", "3a", 0, 0, 0], ["C", "3a", 0, 0, 0.1861], ["N", "3a", 0, 0, 0.115], ["S", "3a", 0, 0, 0.2876]], "relaxed_in": "r²SCAN", "starting_structure": "a calculated one from the Materials Project"}, "values": {"band_gap_eV": 3.4, "gap_type": "indirect", "valence_top_at": "zone-boundary point k = (0, 0, 1.5)", "conduction_bottom_at": "zone-boundary point k = (0.5, 0, 0.5)", "least_direct_gap_eV": 3.77, "least_direct_gap_at": "zone-boundary point k = (0, 0, 1.5)", "band_gap_with_spin_orbit_eV": 3.36}, "measured": ["Measured: band gap 3.6 eV (beta, hexagonal (rhombohedral), powder, UV-visible absorption).", "Measured: optical gap 3.6 eV (β, p-type, absorption edge at 345 nm, diffuse reflectance).", "Measured on CuSCN (rhombohedral beta-CuSCN, R3m): smallest direct gap 3.84 eV (film, UV-vis absorption)."], "ground_state": {"method": "r²SCAN", "program": "dft", "energy_above_hull_meV_per_atom": 286, "band_gap_eV": 2.39, "magnetic_order": "none"}, "notes_on_the_results": {"notes": ["The gap with spin–orbit coupling is HSE06's, less the 0.04 eV that the coupling takes from the gap in r²SCAN on this structure."]}, "run_times": {"this_property": ["HSE06 single point with band energies (4 atoms, 196 k-points, bands at 2 k-points): 11 s on 16 vCPUs (AMD EPYC).", "r²SCAN+SOC single point with band energies (4 atoms, 196 k-points, with a search for the band edges): 28 s on 4 vCPUs (AMD EPYC).", "Together these used 4.8 vCPU-minutes.", "Of these, the runs added for a study of the band edges with spin–orbit coupling used 1.9 vCPU-minutes."]}}